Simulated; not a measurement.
{"formula": "SbAs", "space_group": "C2/m", "property": "Bader charges", "method": {"name": "r²SCAN+rVV10, with Bader's analysis of the density", "program": "our DFT code", "known_error": "In our tests on over 100 crystals, our DFT code's and VASP's mean charges of an element differed by 0.01 e in the median, and by about 0.3 e at most, in perchlorates, where our DFT code's match a calculation with all the electrons."}, "notes": ["A Bader charge is not an oxidation state: in a salt it's usually smaller, and in an alloy it also counts how the atoms share the space.", "Our own script averages the atoms' charges, and gives any maximum of the density on a bond between two like atoms of a non-metal or metalloid to those atoms.", "Electrons between the atoms, as in an electride, count as an atom's unless the density has a maximum there.", "The values leave out spin–orbit coupling."], "caution": "The crystal's structure or ground state is in some doubt; see the notes after the results.", "values": {"mean_charges_e": {"Sb": 0.28, "As": -0.28}, "mean_basin_volumes_Å3": {"Sb": 28.9, "As": 25.8}}, "structure": {"cell": {"a": 11.753, "b": 3.977, "c": 4.683, "beta": 91.81}, "sites": [["Sb", "4i", 0.1198, 0, 0.0861], ["As", "4i", 0.3969, 0, 0.5321]], "relaxed_in": "r²SCAN+rVV10", "starting_structure": "a calculated one from the Alexandria database"}, "ground_state": {"method": "r²SCAN+rVV10", "program": "our DFT code", "energy_above_hull_meV_per_atom": 28, "magnetic_order": "none"}, "notes_on_the_results": {"notes": ["The remaining notes are on the crystal's structure and ground state.", "The crystal lies 28 meV per atom above another structure of this formula, one from the Materials Project in space group R3m."]}, "run_times": {"this_property": ["Our DFT code, r²SCAN+rVV10 single point with Bader charges (4 atoms, 1,920 k-points): 7 s on 16 vCPUs (AMD EPYC)."]}}